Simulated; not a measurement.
{"formula": "Fe5GaP", "space_group": "P4/mmm", "property": "magnetic ground state among collinear orders", "method": {"name": "r²SCAN", "program": "dft", "known_error": "On metals of V to Ni other than oxides and halides in our tests, it told rightly whether a magnet has a net moment or is an antiferromagnet in 82 of 96, made strong magnets' net moments 14% too large on average, and gave moments to 13 of 22 that have no magnetic order. Its competing phases and elements may have used any of our builds. Put on one zero, their energies agreed within 0.13 meV per atom in nine of ten, but about one magnetic run in fifty ended in another state."}, "notes": ["The moments are spins alone, and a site's is that within a sphere whose radius is about 0.4 of its atom's shortest bond.", "A label such as Fe1 counts that element's sites, in the structure's order.", "r²SCAN puts the magnetic metals Cr, Fe and Co too low in energy beside many of their compounds, so one that has been made can seem unstable, most of all where that element is among its competing phases.", "Plain r²SCAN's moments in the antiferromagnetic metals that we tested were about right where the measured ones are large, but 1 to 2 μB too high where those are about 2 μB or less. Plain r²SCAN also gives moments, small or large, to many metals that have no magnetic order."], "caution": "Some of these results are doubtful; see the notes after them.", "structure": {"cell": {"a": 3.64, "c": 6.548}, "sites": [["Fe", "1a", 0, 0, 0], ["Fe", "4i", 0, 0.5, 0.2817], ["Ga", "1c", 0.5, 0.5, 0], ["P", "1b", 0, 0, 0.5]], "relaxed_in": "r²SCAN", "starting_structure": "a calculated one from the Open Quantum Materials Database"}, "values": {"magnetic_order": "antiferromagnetic", "kind_of_order_is_decided_in_this_method": true, "net_moment_μB_per_formula_unit": 0.0, "site_moments_μB": {"Fe1": [2.61, -2.61], "Fe2": [2.49, -2.49], "Ga": [0.14, -0.14]}, "list_of_orders": [{"order": "the ground state's order (spins opposed in none of the Fe2–Fe2 pairs at 2.58 Å, none of the Fe1–Fe2 pairs at 2.58 Å and all of the Fe2–Fe2 pairs at 2.80 Å)", "energy_meV_per_magnetic_atom": -12.3}, {"order": "parallel spins", "energy_meV_per_magnetic_atom": 0}, {"order": "spins opposed in none of the Fe2–Fe2 pairs at 2.58 Å, half of the Fe1–Fe2 pairs at 2.58 Å and all of the Fe2–Fe2 pairs at 2.80 Å", "energy_meV_per_magnetic_atom": 81}, {"order": "spins opposed in all of the Fe2–Fe2 pairs at 2.58 Å, half of the Fe1–Fe2 pairs at 2.58 Å and none of the Fe2–Fe2 pairs at 2.80 Å", "energy_meV_per_magnetic_atom": 228}]}, "ground_state": {"method": "r²SCAN", "program": "dft", "energy_above_hull_meV_per_atom": 79}, "notes_on_the_results": {"notes": ["By their coarse meshes of k-points, the list's energies can be several meV off.", "Spins are parallel out to 2.59 Å, and opposed in all of the Fe2–Fe2 pairs at 2.86 Å and in none of the Fe1–Fe1 pairs at 3.64 Å. The spins form (001) layers 1.8 to 2.9 Å apart, three up and three down.", "This is the lowest state found from 20 collinear starts. The list's distances and energies, per Fe, are from rougher runs with fewer k-points, on the structure relaxed from parallel spins. With the two compared states relaxed and with the full k-points, this state lies 15.6 meV per Fe below parallel spins. The list leaves out further states, from +130 up."]}}